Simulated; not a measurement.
{"formula": "LiMgN", "space_group": "Pnma", "property": "Seebeck coefficient against doping and temperature", "of": {"carriers": "electrons"}, "method": {"name": "Boltzmann equation at a constant relaxation time, on HSE06's bands with spin–orbit coupling, as our own script fitted them to its levels and r²SCAN's", "program": "The DFT code and BoltzTraP2 26.3.1", "known_error": "In our only tests with gaps over 1 eV in r²SCAN, on three oxides and TiCoSb, whose gaps reach 2.2 eV, it fell short of all 14 measured coefficients, typically by a third."}, "notes": ["BoltzTraP2 interpolated the bands from 418 k-points that symmetry leaves distinct, and misses further points near the edges by about 2 meV.", "Each mass is that of one parabolic band with as many electrons and the same conductivity or Seebeck coefficient.", "The values without an axis are for grains of all orientations side by side.", "While one sign of carrier conducts, the coefficient depends on how the relaxation time changes with energy, and not on its length. The second set of values has scattering in proportion to the density of states, which in doped crystals missed measurements by more, nearly always falling short, and sometimes had the wrong sign.", "The highest power factor is sought among the dopings of 10¹⁷ to 10²¹ per cm³ that give the coefficient the carriers' own sign, and leave the Fermi level within 0.5 eV of the gap.", "Doping only moves the Fermi level in the static crystal's bands, which is crude at 10²¹ per cm³. Phonon drag and polarons are left out, and whether the crystal can be so doped or so heated isn't calculated.", "The remaining notes are on the crystal's structure and ground state.", "The gap in r²SCAN is typically 20 to 30% too narrow, by our tests."], "structure": {"cell": {"a": 7.13, "b": 3.482, "c": 4.983}, "sites": [["Li", "4c", 0.0968, 0.25, 0.0271], ["Mg", "4c", 0.1437, 0.25, 0.5198], ["N", "4c", 0.3796, 0.25, 0.7691]], "relaxed_in": "r²SCAN", "starting_structure": "a calculated one from the Materials Project"}, "values": {"net_doping_per_cm3": [1e+18, 1e+19, 1e+20, 1e+21], "seebeck_coefficient_microvolt_per_K": {"300 K": [-454, -266, -112, -29], "600 K": [-564, -368, -185, -57], "900 K": [-623, -425, -234, -83]}, "seebeck_coefficient_with_scattering_by_density_of_states_microvolt_per_K": {"300 K": [-352, -177, -71, -16], "600 K": [-483, -291, -131, -33], "900 K": [-553, -357, -178, -50]}, "seebeck_coefficient_by_axis_microvolt_per_K": {"a": {"300 K": [-446, -260, -111, -29], "600 K": [-561, -365, -184, -57], "900 K": [-621, -424, -234, -83]}, "b": {"300 K": [-450, -263, -111, -29], "600 K": [-562, -365, -183, -57], "900 K": [-620, -423, -233, -83]}, "c": {"300 K": [-469, -278, -115, -29], "600 K": [-571, -374, -188, -57], "900 K": [-627, -429, -237, -83]}}, "conductivity_over_relaxation_time_1e18_per_ohm_m_s": {"300 K": [0.074, 0.74, 7.4, 68], "600 K": [0.074, 0.73, 7.3, 68], "900 K": [0.072, 0.72, 7.2, 67]}, "conductivity_over_relaxation_time_by_axis_1e18_per_ohm_m_s": {"a": {"300 K": [0.083, 0.81, 7.7, 71], "600 K": [0.078, 0.78, 7.7, 71], "900 K": [0.076, 0.76, 7.5, 70]}, "b": {"300 K": [0.076, 0.76, 7.3, 66], "600 K": [0.074, 0.73, 7.2, 66], "900 K": [0.072, 0.71, 7.1, 65]}, "c": {"300 K": [0.064, 0.66, 7.1, 68], "600 K": [0.069, 0.69, 7.0, 67], "900 K": [0.069, 0.7, 7.0, 66]}}, "fermi_level_above_the_conduction_band_bottom_eV": {"300 K": [-0.06, 0.01, 0.11, 0.41], "600 K": [-0.19, -0.06, 0.08, 0.4], "900 K": [-0.34, -0.16, 0.04, 0.39]}, "conductivity_mass_in_electron_masses": {"300 K": [0.38, 0.38, 0.38, 0.41], "600 K": [0.38, 0.38, 0.39, 0.41], "900 K": [0.39, 0.39, 0.39, 0.42]}, "seebeck_mass_in_electron_masses": {"300 K": [0.74, 0.78, 0.89, 0.96], "600 K": [0.87, 0.87, 0.91, 0.97], "900 K": [0.91, 0.91, 0.92, 0.97]}, "highest_power_factor_over_relaxation_time_1e10_W_per_m_K2_s": {"300 K": 9.3, "600 K": 28, "900 K": 51}, "doping_at_that_power_factor_per_cm3": {"300 K": 1e+20, "600 K": 2e+20, "900 K": 4e+20}, "seebeck_coefficient_at_that_power_factor_microvolt_per_K": {"300 K": -106, "600 K": -126, "900 K": -130}, "gap_of_these_bands_eV": 3.48}, "ground_state": {"method": "r²SCAN", "program": "dft", "energy_above_hull_meV_per_atom": 0, "magnetic_order": "none"}, "notes_on_the_results": {"notes": ["The bands are r²SCAN's, corrected by a fit to HSE06's own levels at 52 k-points. Near the edges the fit misses a point that is left out of it by about 3 meV, on average.", "The bands have a gap of 3.48 eV, against a gap of 2.96 eV in r²SCAN with spin–orbit coupling.", "Within 0.3 eV of their bottom, the conduction bands have minima at Γ (one valley), at the zone-boundary point k = (0, 0.5, 0) (one valley, shared by 2 bands, 0.03 eV higher) and at Γ (one valley, 0.09 eV higher). Here k is in the reciprocal axes of the conventional cell. Valleys with a barrier of under 15 meV between them count as one."]}, "run_times": {"this_property": ["r²SCAN+SOC single point with band energies, 6 runs (12 atoms, 80 k-points): from 8 s (bands at 42 k-points) to 14 s (bands at 129 k-points) on 16 vCPUs (AMD EPYC), summing to 65 s.", "Gaussian-process model of a hybrid's correction to the bands, 3 runs: 2 s each on 4 vCPUs (AMD EPYC), summing to 6 s.", "HSE06+SOC single point with band energies, 2 runs (12 atoms, 54 k-points, light settings): 42 s (bands at 20 k-points) and 43 s (bands at 16 k-points) on 16 vCPUs (AMD EPYC).", "BoltzTraP2, band interpolation and Boltzmann transport (12 atoms, 10 bands, 418 irreducible k-points): 8 s on 4 vCPUs (AMD EPYC).", "BoltzTraP2, band interpolation and search for valleys (12 atoms, 10 bands, 418 irreducible k-points): 4 s on 4 vCPUs (AMD EPYC).", "Together these used 41 vCPU-minutes."]}}